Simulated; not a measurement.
{"formula": "CsMnZrSe3", "space_group": "Cmcm", "property": "plasma frequency and Fermi velocity", "method": {"name": "r²SCAN+rVV10", "program": "The DFT code and BoltzTraP2 26.3.1", "known_error": "In our tests on 28 metals, its plasma frequencies missed the measured ones by 13% in the median and were mostly too high, most of all in the magnets Fe and FeSn, at 1.7 and 2.6 times the measured."}, "notes": ["BoltzTraP2 interpolated the bands from 2085 irreducible k-points. The sums over the Fermi surface are at 300 K, without spin–orbit coupling. The plasma frequency is Drude's, unscreened. All electrons are taken to have one mean free path λ, which isn't calculated. Correlations that make electrons heavier are left out.", "These are the figures of the magnetic order that is given, and can change much with that order.", "The remaining notes are on the crystal's structure and ground state.", "Without a U, r²SCAN+rVV10 can turn an insulating sulfide or selenide with moments into a metal, as r²SCAN did GaV₄S₈ in our tests, though most such metals had no gap in HSE06 either.", "r²SCAN+rVV10 can give a metal moments that are too large, or that the real one lacks, and can choose the wrong order."], "caution": "Some of these results are doubtful; see the notes after them.", "structure": {"cell": {"a": 3.969, "b": 15.981, "c": 10.381}, "sites": [["Cs", "4c", 0, 0.2577, 0.25], ["Mn", "4c", 0, 0.538, 0.25], ["Zr", "4a", 0, 0, 0], ["Se", "4c", 0, 0.9431, 0.25], ["Se", "8f", 0, 0.3834, 0.5467]], "relaxed_in": "r²SCAN+rVV10", "starting_structure": "a calculated one from the Open Quantum Materials Database"}, "values": {"plasma_frequency_eV": 1.98, "rms_fermi_velocity_1e5_m_per_s": 3.84, "resistivity_times_mean_free_path_1e-16_ohm_m2": 51.9, "lowest_plasma_frequency_eV": 0.1, "highest_plasma_frequency_eV": 2.8, "resistivity_times_mean_free_path_along_best_axis_1e-16_ohm_m2": 28.1, "resistivity_times_mean_free_path_along_worst_axis_1e-16_ohm_m2": null, "spin_polarisation_of_current_percent": -100}, "ground_state": {"method": "r²SCAN+rVV10", "program": "dft", "energy_above_hull_meV_per_atom": 20, "magnetic_order": "ferrimagnetic", "kind_of_order_is_decided_in_this_method": false}, "notes_on_the_results": {"notes": ["The plasma frequency is 2.80 eV along c, 1.98 along a and 0.10 along b, with a root mean square of 1.98.", "The resistivity times λ is 28.1 × 10⁻¹⁶ Ω m² along c, 45.1 along a and 9700 along b, with a harmonic mean of 51.9. A product of over 999 isn't given as a value, since it is only rough, and the k-mesh's noise can make it far too low.", "The mean plasma frequency is 0.00 eV for the majority spin and 1.98 eV for the minority spin, which add in squares. In these sums the two spins have 0.00 and 0.28 states per eV and atom. With one relaxation time, the current's spin polarisation is 100%, in favour of the minority spin.", "A plasma frequency under 0.2 eV may be mostly the k-mesh's noise.", "The remaining notes are on the crystal's structure and ground state.", "The magnetic order is undecided, since the lowest states are too close to rank with confidence."]}, "run_times": {"this_property": ["r²SCAN+rVV10 single point with band energies, 13 runs (12 atoms, 320 k-points, spin-polarised): from 32 s (bands at 408 k-points) to 2.1 min (bands at 521 k-points) on 16 vCPUs, summing to 16 min.", "BoltzTraP2, band interpolation and Boltzmann transport, 5 runs (12 atoms, 6 bands): from 4 s (144 irreducible k-points) to 32 s (2,085 irreducible k-points) on 4 vCPUs (AMD EPYC), summing to 53 s.", "Together these used 4.3 vCPU-hours."]}}